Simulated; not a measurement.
{"formula": "Sr3Ga2Sn4", "space_group": "C2/m", "property": "relaxed structure and formation energy", "method": {"name": "r²SCAN", "program": "dft", "known_error": "On alloys and other crystals with few anions or none in our tests, it missed measured formation enthalpies by 0.05 eV per atom and volumes by 1.5% on average. Its competing phases and elements may have used any of our builds. Put on one zero, their energies agreed within 0.13 meV per atom in nine of ten, but about one magnetic run in fifty ended in another state."}, "notes": ["A learned potential took the relaxation's first steps, and DFT finished it. No distortion of lower symmetry was looked for, except any that an order of spins or orbitals brings, so the crystal may be unstable against one.", "The values with spin–orbit coupling rest on a further run, with no atom moved. All the others leave it out.", "The hull is built from a list of measured and predicted phases of these elements, in the same method. Most of those were relaxed by a learned potential and then loosely by DFT, which in a few left the potential's cell as it was.", "The states at the Fermi level are averaged over about 0.1 eV.", "A label such as Sr1 counts that element's sites, in the structure's order.", "The formation energy is relative to fcc Sr (ferromagnetic in r²SCAN, unlike the real metal; the moments lower that metal by about 8 meV per Sr atom), α-Ga and grey Sn.", "Our list of phases has no other structure of this formula, so none was compared.", "r²SCAN puts grey tin, the reference for Sn, about 0.1 eV per atom too far below white tin, the metal (against the real difference in Mehl et al., arXiv:2010.07168). So a metal's formation energy can be about 0.1 eV too high for each Sn atom, as our fit to measured intermetallics also finds, with a wide scatter. That changes its energy above the hull only where elemental Sn is a competing phase."], "values": {"formation_energy_eV_per_atom": -0.579, "energy_above_hull_meV_per_atom": 45, "cohesive_energy_eV_per_atom": 3.26, "band_gap_eV": 0.0, "states_at_fermi_level_per_eV_per_atom": 0.12, "unenhanced_sommerfeld_coefficient_mJ_per_K2_per_mol_of_atoms": 0.27, "density_g_per_cm3": 5.46, "volume_Å3_per_atom": 29.63, "magnetic_order": "none", "formation_energy_with_spin_orbit_eV_per_atom": -0.58, "band_gap_with_spin_orbit_eV": 0.0, "states_at_fermi_level_with_spin_orbit_per_eV_per_atom": 0.12, "dimensions_of_bonding": 3, "is_polar": false, "nearest_neighbours_Å": {"Ga–Sn": 2.74, "Sr–Ga": 3.28, "Sr–Sn": 3.37}, "neighbours": {"Sr1": "6 Sn (4 at 3.39 and 2 at 3.51 Å) [2 more Sn at 4.04 Å]", "Sr2": "3 Ga (2 at 3.28 and 1 at 3.71 Å), 8 Sn at 3.37 to 3.90 Å and 1 Sr at 3.89 Å", "Ga": "4 Sn (2 at 2.74, 1 at 2.80 and 1 at 2.92 Å), 3 Sr (2 at 3.28 and 1 at 3.71 Å) and 2 Ga at 3.54 Å", "Sn1": "3 Ga (2 at 2.74 and 1 at 2.92 Å) and 5 Sr (1 at 3.51, 2 at 3.53 and 2 at 3.58 Å) [1 more Sr at 3.90 Å]", "Sn2": "1 Ga at 2.80 Å, 2 Sn at 2.92 Å and 5 Sr (1 at 3.37, 2 at 3.39 and 2 at 3.61 Å) [1 more Sr at 4.04 Å]"}, "lowest_mixture_of_other_formulas": [{"formula": "SrGaSn", "space_group": "P6_3/mmc", "share_of_atoms": 0.667, "formation_energy_eV_per_atom": -0.635, "structure_is_from": "the Materials Project"}, {"formula": "SrSn2", "space_group": "P6_3mc", "share_of_atoms": 0.333, "formation_energy_eV_per_atom": -0.604, "structure_is_by_analogy": true}], "energy_above_that_mixture_meV_per_atom": 45}, "structure": {"cell": {"a": 12.948, "b": 4.542, "c": 9.547, "beta": 108.19}, "sites": [["Sr", "2a", 0, 0, 0], ["Sr", "4i", 0.3811, 0, 0.3155], ["Ga", "4i", 0.2919, 0, 0.6491], ["Sn", "4i", 0.1006, 0, 0.3872], ["Sn", "4i", 0.2967, 0, 0.9444]], "relaxed_in": "r²SCAN", "before_relaxation": {"source": "a calculated one from the Alexandria database", "space_group": "C2/m", "cell": {"a": 12.702, "b": 4.633, "c": 9.624, "beta": 107.13}, "sites": [["Sr", "2a", 0, 0, 0], ["Sr", "4i", 0.3805, 0, 0.312], ["Ga", "4i", 0.2916, 0, 0.6419], ["Sn", "4i", 0.095, 0, 0.3873], ["Sn", "4i", 0.2951, 0, 0.9399]]}}, "notes_on_the_results": {"notes": ["No moments survive from a start with parallel spins.", "It has no gap, as the valence and conduction bands overlap, by at least 0.35 eV.", "With spin–orbit coupling it has no gap, as the valence and conduction bands overlap by at least 0.34 eV. Without it there is none, as they overlap by at least 0.35 eV. The two overlaps come from different k-points, so a change in them needn't all be the coupling's."]}, "run_times": {"relaxation_and_ground_state": ["The learned potential PET-MAD, first guess at the structure, which DFT may not use (9 atoms): 14 s on 4 vCPUs (AMD EPYC).", "r²SCAN single point, 2 runs (9 atoms): 12 s (120 k-points, light settings) and 18 s (36 k-points, spin-polarised) on 4 vCPUs.", "r²SCAN single point, 2 runs (9 atoms): 8 s (392 k-points) and 9 s (120 k-points, spin-polarised, light settings) on 16 vCPUs (AMD EPYC).", "r²SCAN relaxation, 2 runs (9 atoms): 9 s (81 k-points, 6 steps) and 13 s (144 k-points, 5 steps) on 16 vCPUs (AMD EPYC).", "r²SCAN single point with band energies, 3 runs (9 atoms, 180 k-points): from 9 s (bands at 37 k-points) to 13 s (bands at 252 k-points) on 16 vCPUs (AMD EPYC), summing to 32 s.", "r²SCAN single point with density of states (9 atoms, 81 k-points, 648-point k-mesh for the density of states): 14 s on 16 vCPUs (AMD EPYC).", "r²SCAN+SOC single point with density of states (9 atoms, 81 k-points, 648-point k-mesh for the density of states): 2.1 min on 16 vCPUs (AMD EPYC).", "r²SCAN+SOC single point with band energies (9 atoms, 81 k-points, bands at 14 k-points): 11 s on 16 vCPUs (AMD EPYC).", "Together these used 62 vCPU-minutes."]}}